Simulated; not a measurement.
{"title": "Diffusion of Ca through NiSi₂, by Si vacancies", "series": ["Ca in silicides, on a non-metal's site", "Guests in NiSi₂, on the Si site"], "method": "Plane-wave PAW DFT in our DFT code, in a neutral periodic cell of the ideal crystal, of fixed size, at 0 K, with no zero-point energy or spin–orbit coupling. The learned potential PET-MAD-S 1.6 proposed starting structures, and gives none of the values. r²SCAN relaxed them with quicker settings: a 2×2×2 k-mesh, a smearing of 0.2 eV, coarser grids, larger cores for a host's late metals, and plane waves that fade out around 390 eV. r²SCAN's energies are single points at those structures, on a 5×5×5 mesh (interpolated from a coarser one) with that cutoff at 510 eV and a search for lower electronic and magnetic states, and are extrapolated from a smearing of 0.1 eV to none. PBEsol, RPBE and optB86b-vdW gave single points on the coarse mesh, with spin only where r²SCAN has moments and with those structures stretched to each one's own lattice, and take r²SCAN's correction for the mesh.", "search": "The potential found 8 forms and tried 43 paths between them. r²SCAN then made 9 relaxations, screened the saddles that could matter by single points, and made 1 climbing-image elastic band, from bent starts. No saddle's vibrations were calculated. The search allows one vacancy, within 4.9 Å of the guest, and at most one host atom on a wrong site, so it leaves out clusters of vacancies. This is diffusion through the perfect lattice, while in a real film grain boundaries are often much faster.", "definitions": "The migration barrier is the highest saddle of the lowest path found on which the guest can travel without end, over the defect's lowest form. The pair has to travel as a whole, so the vacancy must also get round the guest, or leave it and come back. A binding energy is positive where the two attract. The activation energies are the highest saddle over the lone guest on its site, with and without the cost of making the vacancy, and hold at low temperature while few guests are paired. But where a vacancy costs less than the binding energy, most guests on these sites are paired in equilibrium, so the one with equilibrium vacancies counts from the pair, and equals the migration barrier. Clusters aren't allowed for. A guest that prefers another sort of site has to pay that difference too. A removed host atom goes to a reservoir at either of two limits. Each is where the host meets that pure element (face-centred cubic Ni; diamond-cubic Si) or, if that comes first, where the other element's vacancies cost nothing. Each method has its own limits, which are named as in r²SCAN. These are outer bounds, which ignore antisites, the host's other compounds and any that the guest would form. A relaxation volume is by how much the defect would swell a free crystal, and directions are on the conventional cell's three axes.", "known_errors": "Against measurements, the main method's activation energies with equilibrium vacancies, taken at a pure element's chemical potential or midway between the two and not at these records' narrower limits, were 51% off on average (2.25 eV, and at worst 101% too high, for Mo in MoSi₂) for 10 cases in TiC, ZrC, NbC, NiAl, MoSi₂, TiSi₂, CoSi₂ and TiN, and 9 were too high. That misses our mark for the values. The other functionals erred alike. The cell's size and the search's limits explain a part. The rest, which wasn't tested, is probably that real samples are off stoichiometry, and diffuse by clusters of defects or along boundaries. So diffusion in a real film may be many decades faster. The barrier wasn't checked apart from the other terms. In tests, a final mesh 1.6 times as dense moved 9 barriers by 0.01 eV on average (0.4% of their size, and 0.03 eV at most), and 21 vacancies' formation energies by 0.03 eV on average (1.4% of their size, and 0.13 eV at most). Cells of twice the size moved 14 barriers by 0.09 eV on average (3.0% of their size, and 0.39 eV at most), and 12 vacancies' formation energies by 0.07 eV on average (2.3% of their size, and 0.29 eV at most). VASP in our DFT code's place moved 7 barriers by 0.01 eV on average (0.3% of their size, and 0.02 eV at most), and 4 vacancies' formation energies by 0.01 eV on average (0.3% of their size, and 0.02 eV at most). The search can miss a lower path or form. Of 53 routes that a test searched again, twice as hard and with other potentials, 4 ended with a saddle or a resting form over 0.1 eV lower, and 2 with one that much higher, by up to 23% of the barrier. Binding energies are less sure in proportion. The denser mesh moved 7 of them by 0.03 eV on average (9% of their size, and 0.06 eV at most), and the larger cells moved 10 by 0.04 eV (10%, and 0.14 eV at most).", "host": {"name": "NiSi₂", "structure": "fluorite", "space_group": "Fm-3m (225)", "r²SCAN lattice constants, Å": [5.386, 5.386, 5.386], "r²SCAN bulk modulus, GPa": 161, "supercell": "192 sites, at least 15.23 Å from their images", "formation energy, eV per atom": {"r²SCAN": -0.35, "PBEsol": -0.45, "RPBE": -0.31, "optB86b-vdW": -0.33}, "r²SCAN mean Bader charges, e": {"Ni": -0.97, "Si": 0.49}, "r²SCAN chemical potentials, in eV from the pure elements'": {"Ni-rich (where Si vacancies cost nothing)": {"Ni": -0.71, "Si": -0.17}, "Si-rich": {"Ni": -1.05, "Si": 0.0}}}, "values": {"migration barrier, eV": {"r²SCAN": 2.08, "PBEsol": 1.91, "RPBE": 1.81, "optB86b-vdW": 1.81}, "vacancy's formation energy, eV": {"against pure Si": {"r²SCAN": 0.17, "PBEsol": 0.71, "RPBE": 0.59, "optB86b-vdW": 0.56}, "Ni-rich (where Si vacancies cost nothing)": {"r²SCAN": 0.0, "PBEsol": 0.03, "RPBE": 0.12, "optB86b-vdW": 0.07}, "Si-rich": {"r²SCAN": 0.17, "PBEsol": 0.71, "RPBE": 0.59, "optB86b-vdW": 0.56}}, "activation energy with equilibrium vacancies, eV": {"Ni-rich (where Si vacancies cost nothing)": {"r²SCAN": 2.08, "PBEsol": 1.91, "RPBE": 1.81, "optB86b-vdW": 1.81}, "Si-rich": {"r²SCAN": 2.08, "PBEsol": 1.91, "RPBE": 1.81, "optB86b-vdW": 1.81}}, "binding energy of the lowest pair, eV": {"r²SCAN": 1.31, "PBEsol": 1.19, "RPBE": 1.16, "optB86b-vdW": 1.12}, "activation energy at a fixed concentration of vacancies, eV": {"r²SCAN": 0.77, "PBEsol": 0.72, "RPBE": 0.66, "optB86b-vdW": 0.7}, "r²SCAN binding energy of a pair 4.66 Å apart, partly with the quicker settings, eV": -0.17, "the path's highest hop that moves the guest": {"in which": "an atom of Si moves 2.58 Å and the guest moves 1.32 Å", "its top over the lowest pair, eV": {"r²SCAN": 2.08, "PBEsol": 1.91, "RPBE": 1.81, "optB86b-vdW": 1.81}}, "directions": "That barrier is for travel in all three dimensions.", "agreement": "r²SCAN, PBEsol, RPBE and optB86b-vdW put the migration barrier from 1.81 to 2.08 eV, a spread of 13% of r²SCAN's value."}, "rates": {"about": "Each is log₁₀ of a rate in s⁻¹, as ν exp(−E/kT) with that functional's energy. ν is 6.2 THz, the frequency in a sine-shaped well of the limiting hop's r²SCAN height, length and mass. That leaves out the entropy and the number of equivalent hops, which can add two or more decades, and an error of 0.1 eV is 0.75 decades at 400 °C.", "one pair's passages over the highest saddle": {"100 °C": {"r²SCAN": -15.3, "PBEsol": -13.0, "RPBE": -11.7, "optB86b-vdW": -11.7}, "400 °C": {"r²SCAN": -2.8, "PBEsol": -1.5, "RPBE": -0.8, "optB86b-vdW": -0.8}, "800 °C": {"r²SCAN": 3.0, "PBEsol": 3.8, "RPBE": 4.3, "optB86b-vdW": 4.3}}}, "the lowest form, in r²SCAN": {"form": "The guest lies off the sites, 1.35 Å from the nearest. Empty sites: Si (1.3 Å from the guest), Si (1.3 Å from the guest).", "guest's nearest atoms' distances, Å": {"Ni": [2.42, 2.42], "Si": [3.01, 3.01, 3.01, 3.01, 3.01, 3.01, 3.01, 3.01]}, "guest's Bader charge, e": 1.31, "guest's Bader volume, Å³": 12.0, "guest's moment, μB": 0.0, "relaxation volume, Å³": 1.0, "atoms around the guest (x y z from it, Å)": "Ni 0.00 1.71 -1.71; Ni 0.00 -1.71 1.71; Si 1.33 -0.08 2.70; Si -1.33 0.08 -2.70; Si 1.33 2.70 -0.08; Si 1.33 -2.70 0.08; Si -1.33 -2.70 0.08; Si 1.33 0.08 -2.70; Si -1.33 2.70 -0.08; Si -1.33 -0.08 2.70; Ni 2.63 -1.37 -1.37; Ni -2.63 1.37 1.37; Ni 2.63 1.37 1.37; Ni -2.63 -1.37 -1.37"}, "the highest saddle, in r²SCAN": {"on a hop in which": "an atom of Si moves 2.58 Å and the guest moves 1.32 Å", "guest's nearest atoms' distances, Å": {"Ni": [2.45, 2.48, 2.74, 2.75], "Si": [2.81, 2.81, 2.85, 2.85, 2.87, 3.11]}, "guest's Bader charge, e": 1.26, "guest's Bader volume, Å³": 11.4, "guest's moment, μB": 0.0, "relaxation volume, Å³": 5.7, "atoms around the guest (x y z from it, Å)": "Ni 1.65 -1.62 0.80; Ni -1.71 1.61 0.80; Ni 1.39 1.44 -1.87; Ni -1.43 -1.39 -1.89; Si 0.05 -2.75 -0.55; Si 2.76 -0.01 -0.53; Si -0.09 2.81 -0.46; Si -2.80 0.07 -0.56; Si -0.48 1.14 2.58; Si -0.02 0.04 -3.11; Si 0.03 -2.55 2.13; Si 2.64 -0.03 2.13"}, "path": {"about": "Energies here are r²SCAN's with the quicker settings, over form A, which is the lowest with the final ones. These hops can be repeated without end, and each round advances the guest by 1.9 Å along [1 0 -1] on average.", "forms": {"A": {"energy, eV": 0.0, "form": "The guest lies off the sites, 1.35 Å from the nearest. Empty sites: Si (1.3 Å from the guest), Si (1.3 Å from the guest)."}, "B": {"energy, eV": 1.47, "form": "The guest is on a site of Si, 0.03 Å from its centre. Empty site: Si (3.8 Å from the guest)."}}, "hops": [{"from": "A", "to": "B", "in which": "an atom of Si moves 2.58 Å and the guest moves 1.32 Å", "top, eV": 2.07}, {"from": "B", "to": "A", "in which": "an atom of Si moves 2.58 Å and the guest moves 1.32 Å", "top, eV": 2.07}]}, "run_times": ["r²SCAN relaxation of the perfect supercell, in our DFT code (192 atoms): 103 s on 16 vCPUs (AMD EPYC).", "r²SCAN single points at the full cutoff, on the fine mesh with a search for lower electronic states, and on the coarse mesh, in our DFT code, 5 runs (191 to 192 atoms): 65 to 75 s each on one H100.", "single points in PBEsol, RPBE, optB86b-vdW, in our DFT code, 4 runs (191 to 192 atoms): 13 to 20 s each on one H100.", "relaxations of a reference crystal or molecule in each functional, in our DFT code, 8 runs (1 to 8 atoms): 6 to 19 s each on 8 vCPUs (AMD EPYC).", "a search for forms and paths with the learned potential PET-MAD-S 1.6, which only proposes structures (191 atoms): 955 s on 16 vCPUs (Intel Xeon).", "a stretch of the search for the lowest path, which is many r²SCAN relaxations and elastic bands, in our DFT code (191 atoms): 59 s on one H100.", "a search for single sites' forms with the learned potential PET-MAD-S 1.6, which only proposes structures, 2 runs (191 to 192 atoms): 96 to 417 s each on 8 vCPUs (AMD EPYC, Intel Xeon).", "r²SCAN relaxations of one site, in our DFT code, 2 runs (191 to 192 atoms): 189 to 251 s each on 8 vCPUs (AMD EPYC, Intel Xeon 6975P-C)."]}